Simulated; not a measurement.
{"step": "C2H5* → C2H4* + H*", "covered_by": "N*, 16 in the cell, or 10.9 a nm²", "face": "θ-CuAl₂(001)", "about": "Part of a network of reactions for the thermal atomic layer deposition of CuAl2 on itself. The slab was cut from the crystal at rev-vdW-DF2's lattice (a = 6.044, c = 4.870 Å), and is 7.1 Å thick, with its lowest 55% of atoms held and Al outermost. In rev-vdW-DF2 it had the lowest surface energy of 29 endings of 9 low-index faces that aren't polar, each in its smallest cell, at chemical potentials midway between those of the film's equilibria with its two neighbouring solids. In rev-vdW-DF2's tests of this slab with Cl, CO and an adatom, a finer k-mesh than the energies' moved an energy of adsorption by up to 0.07 eV (5.8%), a wider cell (where the site was the same) by 0.02 eV (1.8%), and more held layers by 0.10 eV (8.0%), where the percentages are of those energies' mean size. The film is taken to be this form of the crystal, though it may grow in another, or be amorphous.", "method": "Plane-wave PAW DFT in our DFT code. rev-vdW-DF2 made the structures and vibrations, from starts that learned potentials proposed, and r²SCAN+rVV10, optB88-vdW and RPBE are single points on those structures. optB88-vdW is close kin to rev-vdW-DF2, so their agreement shows little. RPBE has no dispersion, so it binds large fragments too weakly, to the slab and to each other. A star marks what is adsorbed. Energies are electronic, with no zero-point energy unless they say so. PET-MAD ran with D3 dispersion. The slab is Al64Cu24, with its lowest 48 atoms held, in a cell of 1.46 nm² by 25 Å, with a dipole correction. Its k-mesh is 3×3 for structures and 3×3 for energies, which are extrapolated from a Gaussian smearing of 0.2 eV. Each energy had a search for lower electronic states. rev-vdW-DF2's also tested for a magnet, and the other methods have spin only where it found one. In a bond or a structure the slab's atoms are marked (s) and the layer's (l), and z is from the slab's highest atom under the layer alone. Atoms count as bonded within 1.22 times the sum of their covalent radii plus 0.1 Å, and hollows of different stacking aren't told apart. Wavenumbers are with the slab held still, so by the reduced mass the stretch of a bond to one of its atoms is too low, by up to about half where that atom is much the lighter. The layer is held still too, so the stretch of a heavy atom's bond to one of its light atoms can be several times too low. The layer's copies are spectators, and whatever the equation names is added to them. Every structure has that same count, which stay whole on the slab but are arranged anew, and its energy is taken against the layer alone, as its own search arranged it, which needn't be the lowest way. What is added can squeeze the spectators into the rest of a small cell, which can cost more than on a wide face at this coverage. Only a metal atom that is added, bare or in a complex, may bond to spectators, and not if one of its ligands is their like. Any other bond to one counts as another species, and so as another step. Whether such a layer would form, or last at a process's temperature, isn't tested here. Each reactant and product is at its lowest found, in a cell of its own with the whole layer.", "the_layer_alone_in_rev-vdW-DF2": {"copies_by_their_bonds": {"N to 3 Al and 1 Cu": 8, "N to 3 Al": 8}, "it_rebuilds_the_face": "It moves atoms of the slab by up to about 1.4 Å."}, "search": "The learned potential PET-MAD began 18 scans and 40 guesses with the bonds half made, tried tops in 64 further arrangements of the spectators, and refined the lowest. DFT tried 2 of its lowest paths, and a lower one may exist. Moves between sites, of the spectators too, are taken to be faster than the step.", "known_errors": ["Against 15 barriers of small molecules on Ru, Rh, Ir and NiAl, derived from measurements (three are those of functionals that match molecular beams, one of them RPBE), the mean absolute error was 0.41 eV (46% of the mean size) in rev-vdW-DF2, 0.50 (55%) in r²SCAN+rVV10, 0.35 (39%) in optB88-vdW and 0.16 (18%) in RPBE. On average rev-vdW-DF2 put the 7 from the gas 0.56 eV (77%) too low, the 5 splittings on the surface 0.29 eV (31%) too low and the 3 recombinations 0.28 eV (22%) too high. In rev-vdW-DF2, 29 differences between them of over 0.2 eV (0.87 on average) were 58% off, and 86% had the right sign. So rev-vdW-DF2 missed our pass mark (0.2 eV and 25%, with differences under 50% off and 85% right in sign). RPBE met it. Trends between faces are barely tested. No measured case had a halogen, a precursor or a large ligand, or was on Mo or a silicide.", "That check is of clean faces. Among spectators only two values were checked, water's binding among O on Ru and CO's barrier to burning among O on Rh (with 0.44 of a layer, against the measured 0.5), and the mean absolute error was 0.18 eV (20% of the mean size) in rev-vdW-DF2, 0.33 (37%) in r²SCAN+rVV10, 0.18 (21%) in optB88-vdW and 0.27 (30%) in RPBE. These are too few for a pass.", "A lower arrangement may exist. A fragment that is no step's reactant has seldom had such a start.", "Of 161 random states and tops on covered faces, a search twice as long from another seed found one lower by over 0.1 eV for 29 (18%), by 1.12 eV at most, and only a higher one for 25. It found one for 1 of the 2 that had none.", "In 14 random cases with no spin in the narrower cells, VASP's r²SCAN+rVV10 gave the saddles' heights over their two ends within 0.008 eV of this program's on average (1.0% of their mean size), and 0.04 eV at worst."], "outcome": "The top is a saddle that was converged on DFT's forces, with a negative curvature along its mode. DFT relaxations from its two sides gave the structures before and after it. Those could stop at 0.05 eV/Å, so either may be a shelf and no true minimum.", "top_above_the_reactants_eV": {"covered": {"rev-vdW-DF2": 1.45, "r²SCAN+rVV10": 1.6, "optB88-vdW": 1.42, "RPBE": 1.65, "range": "0.23 eV, 15% of their mean size (0.18 eV without RPBE)"}, "clean": {"rev-vdW-DF2": 1.27, "r²SCAN+rVV10": 1.38, "optB88-vdW": 1.26, "RPBE": 1.34}}, "top_above_the_products_eV": {"covered": {"rev-vdW-DF2": 0.43, "r²SCAN+rVV10": 0.42, "optB88-vdW": 0.52, "RPBE": 0.28, "range": "0.24 eV, 58% of their mean size (0.10 eV without RPBE)"}, "clean": {"rev-vdW-DF2": 1.05, "r²SCAN+rVV10": 1.27, "optB88-vdW": 1.1, "RPBE": 0.99}}, "reaction_energy_eV": {"covered": {"rev-vdW-DF2": 1.02, "r²SCAN+rVV10": 1.18, "optB88-vdW": 0.9, "RPBE": 1.37, "range": "0.47 eV, 42% of their mean size (0.28 eV without RPBE)", "signs": "agree"}, "clean": {"rev-vdW-DF2": 0.22, "r²SCAN+rVV10": 0.1, "optB88-vdW": 0.17, "RPBE": 0.35}}, "rise_of_the_top_from_the_clean_face_eV": {"rev-vdW-DF2": 0.46, "r²SCAN+rVV10": 0.49, "optB88-vdW": 0.35, "RPBE": 0.65, "range": "0.30 eV, 62% of their mean size (0.14 eV without RPBE)", "signs": "agree"}, "rates": {"about": "By transition-state theory, at kT/h over the highest in free energy of the top and the two sides, with no tunnelling, diffusion or count of equivalent paths. Where two fragments meet, a constant is per site, and is to be multiplied by both coverages. The adsorbate's atoms vibrate harmonically on a rigid slab, with imaginary modes and those under 50 cm⁻¹ raised to that, which understates the entropy of what is loosely bound. They leave out the layer's own vibrations and the entropy of its arrangements.", "°C": [200, 300, 400], "forward": {"rev-vdW-DF2_zero_point_change_to_the_top_eV": -0.13, "rev-vdW-DF2_prefactor_over_the_top_at_300_°C_per_s": "2.3e+12", "log10_rate_constant_per_s": {"rev-vdW-DF2": [-1.8, 0.7, 2.5], "r²SCAN+rVV10": [-3.3, -0.6, 1.4], "optB88-vdW": [-1.5, 1.0, 2.7], "RPBE": [-3.9, -1.0, 1.0], "range": [2.4, 2.0, 1.7], "range_without_RPBE": [1.8, 1.6, 1.3]}}, "backward": {"rev-vdW-DF2_zero_point_change_to_the_top_eV": 0.01, "rev-vdW-DF2_prefactor_over_the_top_at_300_°C_per_s": "3.7e+13", "log10_rate_constant_per_s": {"rev-vdW-DF2": [8.8, 9.7, 10.3], "r²SCAN+rVV10": [8.9, 9.8, 10.4], "optB88-vdW": [7.9, 9.0, 9.7], "RPBE": [10.4, 11.0, 11.5], "range": [2.5, 2.0, 1.8], "range_without_RPBE": [1.0, 0.8, 0.7]}}}, "in_rev-vdW-DF2": {"apart": {"C2H5*": "C to 1 Al", "C2H4*": "C to 1 Al (×2)", "H*": "H to 2 Al and 1 Cu"}, "along_the_path": {"before": {"eV_against_the_top_on_the_structures_mesh": -1.35, "parting_C4–H6_Å": 1.11, "bonded": "C to 1 Al"}, "top": {"eV_against_the_top_on_the_structures_mesh": 0.0, "parting_C4–H6_Å": 1.91, "bonded": "C to 1 Al; H to 1 Al"}, "after": {"eV_against_the_top_on_the_structures_mesh": -0.27, "parting_C4–H6_Å": 2.91, "bonded": "H to 1 Al"}}, "at_the_top": {"bonds_to_the_slab_Å": {"C1–Al(s)": [2.26], "H6–Al(s)": [1.66]}, "own_bonds_Å": {"C1–H2": 1.09, "C1–H3": 1.1, "C1–C4": 1.38, "C4–H5": 1.09, "C4–H7": 1.09}, "bader_charge_e": -0.78, "bader_charges_e": {"C1": -0.35, "H2": 0.04, "H3": 0.03, "C4": -0.0, "H5": 0.06, "H6": -0.6, "H7": 0.06}, "work_function_eV": {"the_layer_alone": 3.91, "with_it": 3.67}, "wavenumbers_cm-1": "294i 72 132 164 318 354 470 707 800 842 932 964 1209 1238 1404 1495 1620 2997 3069 3091 3155", "to_the_nearest_spectators_Å": ["H6–N(l) 2.70", "H6–N(l) 2.89", "H6–N(l) 2.97"], "structure_Å": "C1 0.00 0.00 2.55; H2 -0.57 -0.92 2.67; H3 1.09 -0.11 2.52; C4 -0.52 1.18 3.04; H5 0.12 2.04 3.24; H6 -1.41 2.36 1.84; H7 -1.51 1.21 3.48; Al(s) 0.13 -0.18 0.30; Al(s) -1.32 2.88 0.27; N(l) -1.34 0.83 -0.37; N(l) 0.18 4.00 0.07; N(l) -2.82 3.99 -0.20"}}, "notes_on_the_results": {"doubts": ["C2H5*, with the layer, moves an atom of the slab by about 1.59 Å, so it doesn't simply lie on the face as that was cut.", "C2H4*, with the layer, moves an atom of the slab by about 1.78 Å, so it doesn't simply lie on the face as that was cut.", "H*, with the layer, moves an atom of the slab by about 1.44 Å, so it doesn't simply lie on the face as that was cut.", "The top, with the layer, moves an atom of the slab by about 1.59 Å, so it doesn't simply lie on the face as that was cut."]}, "run_times": ["a search for a fragment's layers with the learned potential PET-MAD (112 atoms): 2,345 s on 16 vCPUs (AMD EPYC).", "anneals by molecular dynamics, and relaxations with a learned potential, and not DFT (104 atoms): 102 s on one shared H100.", "relaxations with a learned potential, and not DFT (104 atoms): 1 s on one shared H100.", "rev-vdW-DF2 relaxation of a slab in our DFT code, 4 runs (104 atoms): 72 to 287 s each on 16 vCPUs (AMD EPYC, Intel Xeon).", "rev-vdW-DF2 single point on a slab in our DFT code, with a search for lower electronic states, 4 runs (104 to 111 atoms): 68 to 561 s each on 16 vCPUs (AMD EPYC, Intel Xeon).", "a search for a fragment's poses with the learned potential PET-MAD (95 atoms): 159 s on 16 vCPUs (AMD EPYC).", "a search for a step's saddles with the learned potential PET-MAD, 2 runs (95 to 111 atoms): 514 to 2,795 s each on 16 vCPUs (AMD EPYC, Intel Xeon).", "a search for a fragment's poses among spectators with the learned potential PET-MAD (111 atoms): 428 s on 16 vCPUs (Intel Xeon).", "rev-vdW-DF2 search for a saddle and its ends in our DFT code, with the learned potential PET-MAD choosing the steps (111 atoms): 3,160 s on 16 vCPUs (Intel Xeon).", "r²SCAN+rVV10 single point on a slab in our DFT code, with a search for lower electronic states, 2 runs (104 to 111 atoms): 169 to 188 s each on 16 vCPUs (AMD EPYC).", "optB88-vdW single point on a slab in our DFT code, with a search for lower electronic states, 2 runs (104 to 111 atoms): 48 to 100 s each on 16 vCPUs (AMD EPYC, Intel Xeon).", "RPBE single point on a slab in our DFT code, with a search for lower electronic states, 2 runs (104 to 111 atoms): 44 to 218 s each on 16 vCPUs (AMD EPYC, Intel Xeon).", "rev-vdW-DF2 force constants of an adsorbate by finite differences in our DFT code, 2 runs (111 atoms): 720 to 723 s each on 16 vCPUs (AMD EPYC, Intel Xeon)."]}